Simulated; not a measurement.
{"formula": "ReAl12", "space_group": "Im-3", "property": "plasma frequency and Fermi velocity", "method": {"name": "r²SCAN", "program": "The DFT code and BoltzTraP2 26.3.1", "known_error": "In our tests on 28 metals, its plasma frequencies missed the measured ones by 13% in the median and were mostly too high, most of all in the magnets Fe and FeSn, at 1.7 and 2.6 times the measured."}, "notes": ["BoltzTraP2 interpolated the bands from 148 irreducible k-points. The sums over the Fermi surface are at 300 K, without spin–orbit coupling. The plasma frequency is Drude's, unscreened. All electrons are taken to have one mean free path λ, which isn't calculated. Correlations that make electrons heavier are left out."], "values": {"plasma_frequency_eV": 3.97, "rms_fermi_velocity_1e5_m_per_s": 6.97, "resistivity_times_mean_free_path_1e-16_ohm_m2": 23.8}, "structure": {"cell": {"a": 7.481}, "sites": [["Re", "2a", 0, 0, 0], ["Al", "24g", 0, 0.1876, 0.308]], "relaxed_in": "r²SCAN", "starting_structure": "a calculated one from the Materials Project"}, "ground_state": {"method": "r²SCAN", "program": "dft", "energy_above_hull_meV_per_atom": 0, "magnetic_order": "none"}, "run_times": {"this_property": ["r²SCAN single point with band energies, 2 runs (13 atoms, 6×6×6 k-mesh): 7 s (bands at 24 k-points) and 10 s (bands at 61 k-points) on 4 vCPUs (AMD EPYC).", "r²SCAN single point with band energies, 3 runs (13 atoms, 6×6×6 k-mesh): from 7 s (bands at 148 k-points) to 11 s (bands at 320 k-points) on 16 vCPUs (AMD EPYC), summing to 28 s.", "BoltzTraP2, band interpolation and Boltzmann transport, 3 runs (13 atoms, 4 bands): from 7 s (24 irreducible k-points) to 8 s (148 irreducible k-points) on 4 vCPUs (Intel Xeon), summing to 23 s.", "Together these used 10 vCPU-minutes."]}}